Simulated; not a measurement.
{"formula": "Mg3Pd4In", "space_group": "I4/mmm", "property": "Bader charges", "method": {"name": "r²SCAN, with Bader's analysis of the density", "program": "our DFT code", "known_error": "In our tests on over 100 crystals, our DFT code's and VASP's mean charges of an element differed by 0.01 e in the median, and by about 0.3 e at most, in perchlorates, where our DFT code's match a calculation with all the electrons."}, "notes": ["A Bader charge is not an oxidation state: in a salt it's usually smaller, and in an alloy it also counts how the atoms share the space.", "Our own script averages the atoms' charges, and gives any maximum of the density on a bond between two like atoms of a non-metal or metalloid to those atoms.", "Electrons between the atoms, as in an electride, count as an atom's unless the density has a maximum there."], "values": {"mean_charges_e": {"Mg": 1.59, "Pd": -1.3, "In": 0.44}, "mean_basin_volumes_Å3": {"Mg": 5.6, "Pd": 23.9, "In": 17.0}}, "structure": {"cell": {"a": 4.498, "c": 12.781}, "sites": [["Mg", "2a", 0, 0, 0], ["Mg", "4e", 0, 0, 0.2493], ["Pd", "8g", 0, 0.5, 0.1267], ["In", "2b", 0, 0, 0.5]], "relaxed_in": "r²SCAN", "starting_structure": "a calculated one from the Alexandria database"}, "ground_state": {"method": "r²SCAN", "program": "our DFT code", "energy_above_hull_meV_per_atom": 4, "magnetic_order": "none"}, "run_times": {"this_property": ["Our DFT code, r²SCAN single point with Bader charges (8 atoms, 800 k-points): 18 s on 4 vCPUs (AMD EPYC)."]}}